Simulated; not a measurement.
{"formula": "Ca2GeO4", "space_group": "I4/mmm", "property": "point defect", "of": {"defect": "N on O's site", "site": ["O", "4c", 0, 0.5, 0]}, "method": {"name": "r²SCAN supercell at one k-point, searched from several starting structures in PBEsol, corrected for its size, and set against HSE06's band edges", "program": "VASP 6.6.1, with our DFT code for the band edges and the permittivity, and pydefect 0.10.1 for the correction", "known_error": "Twenty-four acceptors' levels were 0.26 eV from measured ones on average, and mostly too deep; formation energies were 0.5 eV off for Schottky and Frenkel pairs, nearly all in halides, and a like calculation of neutral oxygen vacancies was 0.8 eV off."}, "notes": ["The remaining notes are on the crystal's structure and ground state.", "A real form can lie above another if it is made at high pressure or temperature. DFT can also misrank two forms, as r²SCAN puts rutile above anatase, and hcp Co above bcc.", "The gap in r²SCAN is typically 20 to 30% too narrow, by our tests."], "caution": "Some of these results are doubtful; see the notes after them.", "values": {"host_band_gap_eV": 5.08, "stable_charges": [3, 2, 0, -1], "further_charges_may_be_stable": true, "transition_levels": [{"charges": "+3/+2", "above_valence_band_eV": 0.53, "below_conduction_band_eV": 4.55}, {"charges": "+2/0", "above_valence_band_eV": 1.35, "below_conduction_band_eV": 3.73}, {"charges": "0/-1", "above_valence_band_eV": 2.02, "below_conduction_band_eV": 3.06}], "formation_energy_with_fermi_level_at_valence_band_top_eV": {"+3": -0.39, "+2": 0.14, "+1": 1.54, "0": 2.84, "-1": 4.86}, "formation_energy_with_fermi_level_in_mid_gap_eV": 2.32, "growth_for_these_energies": {"favours_the_defect": "most", "chemical_potentials_from_elements_at_0_K_eV": {"N": -1.03, "O": -3.26}, "in_equilibrium_with": ["the phases into which the crystal would decompose, in its place", "elemental Ge", "N₂ gas at 1000 K and 1 bar", "solid CaO from the Materials Project", "solid Ca₅Ge₃O₁₁ from the Materials Project"]}, "unpaired_electrons": {"+3": 2, "+2": 1, "0": 1, "-1": 0}, "capture_of_a_carrier": {"charge_before": 0, "captures": "electron", "zero_phonon_line_eV": 3.06, "relaxation_energy_eV": 1.29, "mean_phonon_energy_meV": 60, "huang_rhys_factor": 21.3, "classical_barrier_to_nonradiative_capture_eV": 0.61, "emission_peak_if_radiative_eV": 1.78, "emission_width_at_300_K_eV": 0.72}}, "structure": {"cell": {"a": 3.73, "c": 11.706}, "sites": [["Ca", "4e", 0, 0, 0.3543], ["Ge", "2a", 0, 0, 0], ["O", "4c", 0, 0.5, 0], ["O", "4e", 0, 0, 0.1614]], "relaxed_in": "r²SCAN", "starting_structure": "a calculated one from the Materials Project"}, "ground_state": {"method": "r²SCAN", "program": "our DFT code", "energy_above_hull_meV_per_atom": 99, "magnetic_order": "none"}, "notes_on_the_results": {"notes": ["Charges from +3 to −1 were calculated, in a supercell of 63 atoms whose images lie 9.8 Å apart. There, at one mean-value k-point, away from Γ, VASP relaxed 18 defect structures with PBEsol, and then, with r²SCAN, the best at each charge that the defect held. A relaxation stops, often at its first step in the second functional, once it is predicted to gain under 4 meV more in the first or 8 meV in the second, and that gain is counted. One that runs out of steps may have up to 50 meV left. The size correction (after Kumagai and Oba) uses a static permittivity of 12 to 25 by axis. Of two sites it is on the one that is lowest at a charge of −1, by 0.32 eV in PBEsol. Its other charges were started only there, and on another site its levels may differ.", "Aligned by the mean electrostatic potential, HSE06's valence-band top lies 0.77 eV below r²SCAN's, and its conduction-band bottom 0.31 eV above r²SCAN's, whose gap is 4.01 eV with the supercell's settings. Unless it is said below, a deep level stays put while those edges move, so its depth changes by that edge's shift.", "The level (+2/0) takes more than one electron at once, but there the charge +1 lies 0.05 eV higher, so near that a negative U isn't shown.", "At a charge of −1, it has 2 Ge at 1.83 Å and 4 Ca at 2.48 Å, where O had 2 Ge at 1.87 Å and 4 Ca at 2.53 Å. At a charge of 0, with one unpaired electron and 65% of the atoms' spin on one N, it has 2 Ge at 1.88 Å and 4 Ca at 2.56 Å, where O had 2 Ge at 1.87 Å and 4 Ca at 2.53 Å. At a charge of +2, with one unpaired electron and 79% of the atoms' spin on one N and one O, it has 1 O at 1.37 Å, 1 Ge at 1.90 Å and 2 Ca at 2.52 Å, where O had 2 Ge at 1.87 Å and 4 Ca at 2.53 Å (of which 2 Ca are now 3.08 Å away and 1 Ge is now 2.16 Å away), and lies 0.7 Å off the site, and one O atom has moved 1.3 Å off its site. At a charge of +3, with two unpaired electrons and 75% of the atoms' spin on one N and one O, it has 1 O at 1.28 Å, 1 Ge at 2.03 Å and 2 Ca at 2.45 Å, where O had 2 Ge at 1.87 Å and 4 Ca at 2.53 Å (of which 2 Ca are now 3.28 Å away and 1 Ge is now 2.45 Å away), and lies 0.9 Å off the site, and one O atom has moved 1.2 Å off its site.", "These energies put the crystal 66 meV per atom above its competing phases of other formulas, so it is taken as level with them, which narrows the chemical potentials' range or fixes them.", "At a charge of 0 the defect can capture an electron from the conduction-band bottom, which frees 3.06 eV. The atoms then move, by 1.8 amu^½ Å in mass-weighted distance, and give 1.29 eV to phonons, so the emission peaks at 1.78 eV. Of that relaxation, 0.45 eV is the correction for the cell's size, mostly for the ions' polarisation beyond it. The motion and its forces are only those within the cell. By the forces that set off that motion, the phonons' mean energy is 60 meV, and so the Huang–Rhys factor is 21. That makes the band 0.66 eV wide at half its height in the cold, and 0.72 eV at 300 K. The two states' parabolas cross 0.61 eV up, which is the classical barrier to capture without light. Any error in HSE06's gap passes into these energies. Stiff modes rule the phonons' mean energy, so the Huang–Rhys factor is a lower bound. In our tests in GaN, this method's emission peaks were 0.15 to 0.9 eV too low.", "At a charge of +3 and −1 at least one starting structure didn't settle, or rearranged the whole cell, and is left out.", "N₂ and O₂ are taken as no richer than at 1000 K and 1 bar, and all else is at 0 K. With the Fermi level less than 0.13 eV above the valence-band top, or less than 0.22 eV below the conduction-band bottom, its energy is below zero, so it would form until it had pushed the Fermi level back. No growth is in equilibrium with so unstable a crystal. Its own atoms' chemical potentials are on average 0.07 eV higher than those that are used, and one element's may be many times that, which would shift the formation energies, but not the levels.", "The level (+3/+2) lies inside r²SCAN's own valence band, and would leave the gap if it moved with that edge to HSE06's. By this method, the last hole at a charge of +3 is bound hardly more deeply, if at all, than one that traps itself in the perfect crystal, which gains 0.52 eV with its self-interaction avoided. So it may belong or pass to the host, and that charge may not be stable. Each charge's spin was chosen at a k-point that splits degenerate levels, and in PBEsol unless another came close there, so a higher one may be the true one. Only the nearest neighbours are listed, so longer bonds may be left out. HSE06 often makes so wide a gap too narrow, by a few tenths of an eV or, in the widest, by over 2 eV, so levels may lie further from one edge or both than is given, and one just inside the true gap may be missed. The edges' error also passes into the formation energies of charged states, and of those with a shallow or localised carrier.", "The remaining notes are on the crystal's structure and ground state.", "The crystal lies 99 meV per atom above another structure of this formula, a measured one (COD 2104154) in space group Pnma."]}, "run_times": {"this_property": ["Our DFT code, r²SCAN single point (7 atoms, 100 k-points): 5 s on 4 vCPUs (AMD EPYC).", "Our DFT code, HSE06 single point with band energies (7 atoms, 75 k-points, bands at 3 k-points): 16 s on 16 vCPUs (AMD EPYC).", "Our DFT code, r²SCAN single point with band energies (7 atoms, 243 k-points, bands at 4 k-points): 4 s on 4 vCPUs (AMD EPYC).", "Our DFT code, r²SCAN DFPT Γ-point phonons, permittivity and Born charges with their ground state (7 atoms, 100 k-points, further k-points of its own for the field's response): 20 s on 4 vCPUs (AMD EPYC).", "pydefect, finite-size charge corrections, 22 runs: 2 to 3 s each on 4 vCPUs (AMD EPYC), summing to 60 s.", "Its runs, timed or not, include those on the perfect crystal, and any on an element, but not those behind its hull of competing phases."]}}